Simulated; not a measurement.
{"formula": "SrCoO2Br", "space_group": "Cmcm", "property": "relaxed structure and formation energy", "method": {"name": "r²SCAN+U (U = 2.3 eV on Co)", "program": "dft", "known_error": "On oxides and halides with a U in our tests, it missed measured formation enthalpies by 0.03 eV per atom and volumes by 1% on average. Its competing phases and elements may have used any of our builds. Put on one zero, their energies agreed within 0.13 meV per atom in nine of ten, but about one magnetic run in fifty ended in another state."}, "notes": ["A learned potential took the relaxation's first steps, and DFT finished it. No distortion of lower symmetry was looked for, except any that an order of spins or orbitals brings, so the crystal may be unstable against one.", "The hull is built from a list of measured and predicted phases of these elements, in the same method. Most of those were relaxed by a learned potential and then loosely by DFT, which in a few left the potential's cell as it was.", "The energies of the metals with a U, and of O₂, F₂ and Cl₂, each have a shift that is fitted to measured formation enthalpies.", "Our list of phases has no other structure of this formula, so none was compared.", "In our tests on oxides, the gap in r²SCAN with a U missed measured ones by 0.5 eV on average, and was about as often too wide as too narrow.", "r²SCAN+U can choose the wrong magnetic order, or give one to a crystal that really has none."], "caution": "Some of these results are doubtful; see the notes after them.", "values": {"formation_energy_eV_per_atom": -1.999, "energy_above_hull_meV_per_atom": 15, "band_gap_eV": 2.07, "gap_is_direct": true, "least_direct_gap_eV": 2.07, "density_g_per_cm3": 4.42, "volume_Å3_per_atom": 19.42, "magnetic_order": "antiferromagnetic", "kind_of_order_is_decided_in_this_method": true, "net_moment_μB_per_formula_unit": 0.0, "dimensions_of_bonding": 3, "is_polar": false, "nearest_neighbours_Å": {"Co–O": 1.83, "Sr–O": 2.56, "Sr–Br": 3.18}, "neighbours": {"Sr": "4 O at 2.56 Å, 4 Br (2 at 3.18 and 2 at 3.29 Å) and 2 Co at 3.26 Å [SrO₄Br₄ square antiprism]", "Co": "4 O at 1.83 Å [CoO₄ square, angles 85 to 94°]", "O": "2 Co at 1.83 Å (95° apart) and 2 Sr at 2.56 Å", "Br": "4 Sr (2 at 3.18 and 2 at 3.29 Å)"}, "shortest_distances_of_other_pairs_Å": {"Co–Co": 2.7}, "lowest_mixture_of_other_formulas": [{"formula": "Sr4OBr6", "space_group": "P6_3mc", "share_of_atoms": 0.367, "formation_energy_eV_per_atom": -2.594, "structure_is_from": "the Materials Project"}, {"formula": "SrCo2O4", "space_group": "Pmmn", "share_of_atoms": 0.35, "formation_energy_eV_per_atom": -1.83, "structure_is_by_analogy": true}, {"formula": "SrCo3O6", "space_group": "C2", "share_of_atoms": 0.167, "formation_energy_eV_per_atom": -1.619, "structure_is_by_analogy": true}, {"formula": "Co3O4", "space_group": "Fd-3m", "share_of_atoms": 0.117, "formation_energy_eV_per_atom": -1.309, "structure_is_from": "the Materials Project"}], "energy_above_that_mixture_meV_per_atom": 15}, "structure": {"cell": {"a": 5.606, "b": 12.909, "c": 5.368}, "sites": [["Sr", "4c", 0, 0.1171, 0.25], ["Co", "4c", 0, 0.4885, 0.25], ["O", "8e", 0.2792, 0, 0], ["Br", "4c", 0, 0.7511, 0.25]], "relaxed_in": "r²SCAN+U (U = 2.3 eV on Co)", "before_relaxation": {"source": "a calculated one from the Alexandria database", "space_group": "Cmcm", "cell": {"a": 5.645, "b": 13.177, "c": 5.398}, "sites": [["Sr", "4c", 0, 0.1179, 0.25], ["Co", "4c", 0, 0.4882, 0.25], ["O", "8e", 0.2783, 0, 0], ["Br", "4c", 0, 0.7504, 0.25]]}}, "notes_on_the_results": {"notes": ["Through its 4 O and 4 Br, Sr shares edges with 6 Sr and 2 Co, and corners with 4 Sr and 4 Co. Through its 4 O, Co shares edges with 2 Sr and 2 Co, and corners with 4 Sr.", "The formation energy is relative to fcc Sr (ferromagnetic in r²SCAN, unlike the real metal; the moments lower that metal by about 8 meV per Sr atom), Co's fitted energy, O₂'s fitted energy and solid Br₂.", "The relaxed crystal is itself among the listed phases, one from Alexandria.", "Occupations of the d shells' natural orbitals, out of 1 for each spin, with U = 2.3 eV on Co: Co, majority 1.00 × 3, 0.97, 0.55 and minority 1.00, 0.96, 0.37, 0.14, 0.13.", "The electrons with a U may settle in several states, and this is the lowest that a search found in this cell.", "The band gap is direct, at a point near k = (0.47, 0, 0.5). The valence bands are as high at the zone-boundary point k = (0.5, 0.5, 0.5), to within 0.01 eV. The conduction bands are as low at the zone-boundary point k = (0.5, 0.5, 0.5), to within 0.01 eV. Here k is in the reciprocal axes of the conventional cell."]}, "run_times": {"relaxation_and_ground_state": ["The learned potential PET-OMat, first guess at the structure, which DFT may not use (10 atoms): 11 s on 4 vCPUs (Intel Xeon).", "r²SCAN+U single point, 20 runs (spin-polarised): from 7 s (10 atoms, 36 k-points, light settings) to 27 s (10 atoms, 200 k-points) on 4 vCPUs, summing to 5.5 min.", "r²SCAN+U single point, 4 runs (20 atoms, spin-polarised, light settings): from 6 s (60 k-points) to 26 s (64 k-points) on 16 vCPUs, summing to 61 s.", "r²SCAN+U search for the lowest filling of the orbitals, 3 runs (10 atoms, 3×3×3 k-mesh, spin-polarised, light settings): 6 s to 6.3 min each on 4 vCPUs, summing to 10 min.", "r²SCAN+U relaxation, 2 runs (10 atoms, 48 k-points, spin-polarised): 16 s (6 steps) and 19 s (4 steps) on 4 vCPUs (AMD EPYC).", "r²SCAN+U single point (10 atoms, 48 k-points, light settings): 7 s on 4 vCPUs (AMD EPYC).", "r²SCAN+U single point with band energies (10 atoms, 200 k-points, bands at 59 k-points, spin-polarised): 17 s on 16 vCPUs (Intel Xeon).", "r²SCAN+U single point with band energies (10 atoms, 200 k-points, bands at 14 k-points, spin-polarised): 22 s on 4 vCPUs (AMD EPYC).", "Together these used 88 vCPU-minutes."]}}